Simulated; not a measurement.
{"formula": "Sr3Ir2Ge4", "space_group": "C2/m", "property": "relaxed structure and formation energy", "method": {"name": "r²SCAN", "program": "dft", "known_error": "On alloys and other crystals with few anions or none in our tests, it missed measured formation enthalpies by 0.05 eV per atom and volumes by 1.5% on average. Its competing phases and elements may have used any of our builds. Put on one zero, their energies agreed within 0.13 meV per atom in nine of ten, but about one magnetic run in fifty ended in another state."}, "notes": ["A learned potential took the relaxation's first steps, and DFT finished it. No distortion of lower symmetry was looked for, except any that an order of spins or orbitals brings, so the crystal may be unstable against one.", "The values with spin–orbit coupling rest on a further run, with no atom moved. All the others leave it out.", "The hull is built from a list of measured and predicted phases of these elements, in the same method. Most of those were relaxed by a learned potential and then loosely by DFT, which in a few left the potential's cell as it was.", "In our tests the cohesive energies of 22 transition metals missed by 0.4 eV per atom on average, and a compound carries its elements' errors in proportion.", "The states at the Fermi level are averaged over about 0.1 eV.", "A label such as Sr1 counts that element's sites, in the structure's order.", "The formation energy is relative to fcc Sr (ferromagnetic in r²SCAN, unlike the real metal; the moments lower that metal by about 8 meV per Sr atom), fcc Ir and diamond Ge.", "Our list of phases has no other structure of this formula, so none was compared."], "structure": {"cell": {"a": 11.791, "b": 4.372, "c": 8.461, "beta": 107.23}, "sites": [["Sr", "2a", 0, 0, 0], ["Sr", "4i", 0.3948, 0, 0.3097], ["Ir", "4i", 0.2987, 0, 0.6392], ["Ge", "4i", 0.1186, 0, 0.3982], ["Ge", "4i", 0.2769, 0, 0.9186]], "relaxed_in": "r²SCAN", "before_relaxation": {"source": "a calculated one from the Alexandria database", "space_group": "C2/m", "cell": {"a": 11.794, "b": 4.415, "c": 8.525, "beta": 106.98}, "sites": [["Sr", "2a", 0, 0, 0], ["Sr", "4i", 0.3938, 0, 0.3085], ["Ir", "4i", 0.3, 0, 0.6388], ["Ge", "4i", 0.1163, 0, 0.3993], ["Ge", "4i", 0.2763, 0, 0.9186]]}}, "values": {"formation_energy_eV_per_atom": -0.663, "energy_above_hull_meV_per_atom": 58, "cohesive_energy_eV_per_atom": 4.57, "band_gap_eV": 0.0, "states_at_fermi_level_per_eV_per_atom": 0.51, "unenhanced_sommerfeld_coefficient_mJ_per_K2_per_mol_of_atoms": 1.2, "density_g_per_cm3": 7.48, "volume_Å3_per_atom": 23.15, "magnetic_order": "none", "formation_energy_with_spin_orbit_eV_per_atom": -0.655, "band_gap_with_spin_orbit_eV": 0.0, "states_at_fermi_level_with_spin_orbit_per_eV_per_atom": 0.51, "dimensions_of_bonding": 3, "is_polar": false, "nearest_neighbours_Å": {"Ir–Ge": 2.45, "Sr–Ge": 3.19}, "neighbours": {"Sr1": "8 Ge (2 at 3.24, 4 at 3.33 and 2 at 3.53 Å) and 4 Sr at 3.89 Å", "Sr2": "8 Ge at 3.19 to 3.55 Å, 4 Ir (2 at 3.28, 1 at 3.31 and 1 at 3.51 Å) and 3 Sr (1 at 3.43 and 2 at 3.89 Å)", "Ir": "4 Ge (3 at 2.45 and 1 at 2.47 Å), 2 Ir at 3.17 Å and 4 Sr (2 at 3.28, 1 at 3.31 and 1 at 3.51 Å)", "Ge1": "3 Ir (2 at 2.45 and 1 at 2.47 Å) and 6 Sr (1 at 3.24, 4 at 3.34 and 1 at 3.55 Å)", "Ge2": "1 Ir at 2.45 Å, 2 Ge at 2.76 Å and 6 Sr at 3.19 to 3.53 Å"}, "lowest_mixture_of_other_formulas": [{"formula": "SrIr2Ge2", "space_group": "I4/mmm", "share_of_atoms": 0.556, "formation_energy_eV_per_atom": -0.721, "structure_is_from": "the Materials Project"}, {"formula": "SrGe", "space_group": "Cmcm", "share_of_atoms": 0.444, "formation_energy_eV_per_atom": -0.721, "structure_is_from": "the Materials Project"}], "energy_above_that_mixture_meV_per_atom": 58}, "notes_on_the_results": {"notes": ["No lower state came from starting with parallel or opposed spins."]}, "run_times": {"relaxation_and_ground_state": ["The learned potential PET-MAD, first guess at the structure, which DFT may not use (9 atoms): 13 s on 4 vCPUs (AMD EPYC).", "r²SCAN single point, 4 runs (9 atoms): from 12 s to 16 s (both of those: 192 k-points, light settings) on 4 vCPUs (AMD EPYC), summing to 58 s.", "r²SCAN single point, 8 runs: from 8 s to 28 s (both of those: 9 atoms, 192 k-points, spin-polarised, light settings) on 16 vCPUs, summing to 2.1 min.", "r²SCAN relaxation (9 atoms, 200 k-points, 6 steps): 14 s on 16 vCPUs (AMD EPYC).", "r²SCAN single point with band energies (9 atoms, 240 k-points, bands at 314 k-points): 21 s on 16 vCPUs (AMD EPYC).", "r²SCAN single point with density of states (9 atoms, 108 k-points, 864-point k-mesh for the density of states): 11 s on 16 vCPUs (AMD EPYC).", "r²SCAN+SOC single point with density of states (9 atoms, 108 k-points, 864-point k-mesh for the density of states): 49 s on 16 vCPUs (AMD EPYC).", "Together these used 64 vCPU-minutes."]}}